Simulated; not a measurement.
{"formula": "ZrZn2", "space_group": "Fd-3m", "property": "surface energy and work function", "of": {"face": "(1 1 1)", "terminations": ["3 Zn, with Zr at 1.59 Å beneath it as cut", "Zr, with Zn at 0.53 Å beneath it as cut"]}, "method": {"name": "r²SCAN on a slab", "program": "our DFT code", "known_error": "In our r²SCAN tests on four faces of Fe and Ni, work functions were 0.25 to 1.0 eV too low, and Fe's mean surface energy matched measurement; other magnets' are untested."}, "notes": ["The slab was started in the crystal's magnetic order, and no other was tried at the face.", "The surface stress is rough: in our test on one face of a metal, it went from 0.8 to 1.9 N/m with the mesh and the thickness.", "The moments are sizes, for each element's outermost atoms, however deep those lie. Each is within a sphere whose radius is about 0.4 of its atom's shortest bond, so a change in that bond at the face changes the value by that alone.", "The cut breaks 38.4 Zr–Zn (3.05 Å), 12.8 Zn–Zn (2.60 Å) and 4.3 Zr–Zr (3.18 Å) bonds per nm², for the two new faces together.", "The slab's two sides differ, so its energy and stress are their means, and any pair of numbers is in the order of the terminations.", "The slab is bare and stoichiometric. A learned potential (PET-OMat) chose its cut and starting positions, from which r²SCAN relaxed it, with its middle held. A reconstruction may have been missed, and no other thickness was tried.", "The remaining notes are on the crystal's structure and ground state.", "r²SCAN can give a metal moments that are too large, or that the real one lacks, and can choose the wrong order."], "structure": {"origin_choice": 2, "cell": {"a": 7.354}, "sites": [["Zr", "8a", 0.125, 0.125, 0.125], ["Zn", "16d", 0.5, 0.5, 0.5]], "relaxed_in": "r²SCAN", "starting_structure": "a measured one from the Crystallography Open Database", "slab": {"atoms": 18, "thickness_A": 12.7, "surface_cell": {"a": 5.2, "b": 5.2, "gamma": 120.0}}}, "values": {"mean_surface_energy_J_per_m2": 1.69, "work_function_eV": [4.65, 3.6], "mean_tensile_surface_stress_averaged_over_directions_N_per_m": 1.5, "outer_atoms_move_out_from_slab_middle_A": [{"Zn": -0.06}, {"Zr": -0.13}], "moment_within_spheres_of_topmost_atoms_μB": [{"Zr": 0.59}, {"Zr": 0.75}], "their_moment_within_spheres_in_the_crystal_μB": [{"Zr": 0.7}, {"Zr": 0.7}]}, "ground_state": {"method": "r²SCAN", "program": "our DFT code", "energy_above_hull_meV_per_atom": 0, "magnetic_order": "ferromagnetic"}, "notes_on_the_results": {"notes": ["The remaining notes are on the crystal's structure and ground state.", "Only estimates put some other structures of this formula higher, so one may still be lower. They rest partly on stored DFT results in our DFT code's r²SCAN and VASP's r²SCAN, shifted by a fit to the scale of our DFT code's r²SCAN, and partly on a structure that a learned potential relaxed, and DFT didn't."]}, "run_times": {"this_property": ["The learned potential PET-OMat, first guess at the structure, which DFT may not use (6 atoms): 9 s on 4 vCPUs (Intel Xeon).", "The learned potential PET-OMat, screening and relaxations of candidate slabs, 3 runs (at most 96 atoms): from 38 s (1 face) to 91 s (7 faces) on 16 vCPUs, summing to 2.8 min.", "Our DFT code, r²SCAN relaxation in a fixed cell (18 atoms, 49 k-points, spin-polarised, cell with vacuum, 4 steps): 1.9 min on 4 vCPUs (Intel Xeon Platinum 8175M).", "Our DFT code, r²SCAN relaxation in a fixed cell, 5 runs (spin-polarised, cell with vacuum): from 54 s (36 atoms, 28 k-points, 5 steps) to 3.0 min (48 atoms, 20 k-points, 5 steps) on 16 vCPUs, summing to 7.9 min.", "Our DFT code, r²SCAN single point, 6 runs (spin-polarised): from 56 s (6 atoms, 2,178 k-points) to 3.1 min (12 atoms, 1,200 k-points) on 4 vCPUs, summing to 10 min.", "Our DFT code, r²SCAN single point, 6 runs (spin-polarised): from 67 s (18 atoms, 121 k-points, cell with vacuum) to 3.5 min (48 atoms, 48 k-points, cell with vacuum) on 16 vCPUs, summing to 12 min.", "Together these used 6.9 vCPU-hours.", "These runs were for 6 cuts of its faces together."]}}